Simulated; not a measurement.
{"formula": "ZrTiI6", "space_group": "C2/m", "property": "refractive index and optical absorption", "method": {"name": "r²SCAN+U+rVV10 by independent particles, moved to HSE06's gap, without excitons, local fields, phonons or spin–orbit coupling", "program": "dft", "known_error": "We have no test on magnets, and in our tests on 54 other crystals with direct gaps over 1.2 eV, it missed the refractive index measured below the gap by 3% on average."}, "notes": ["In a magnet one shift for all transitions is crude, and those within an ion's own shell, which colour many such crystals, are missing. Local fields would lower the index and the absorption most for light polarised perpendicular to its chains. If p, d or f levels of I form a band edge, spin–orbit coupling mixes them, which can brighten a weak or forbidden transition, though not one that parity forbids, and can shrink the spread between polarisations.", "HSE06 can hold up moments and open a false gap in a compound that is really a metal, as many with one d electron or a mixed valence are.", "The onsets share the error of HSE06's gap. In our tests on 44 magnetic insulators of 3d metals, HSE06 missed the measured gap, mostly an edge of absorption, by 0.7 eV on average, and was usually too wide.", "The remaining notes are on the crystal's structure and ground state.", "In our tests on five chlorides and bromides, the gap in r²SCAN with a U was up to 1.5 eV too narrow.", "r²SCAN+U+rVV10 can choose the wrong magnetic order, or give one to a crystal that really has none.", "With a U, an order of the d orbitals can distort a crystal far more than it really does."], "caution": "Some of these results are doubtful; see the notes after them.", "structure": {"cell": {"a": 7.219, "b": 12.503, "c": 6.771, "beta": 90.21}, "sites": [["Zr", "2a", 0, 0, 0], ["Ti", "2c", 0, 0, 0.5], ["I", "4i", 0.323, 0, 0.2469], ["I", "8j", 0.1597, 0.1617, 0.751]], "relaxed_in": "r²SCAN+U+rVV10 (U = 1.4 eV on Ti)", "starting_structure": "a calculated one from the Open Quantum Materials Database"}, "values": {"refractive_index_at_long_wavelengths": 2.46, "electronic_permittivity": 6.09, "refractive_index_at_589_nm": 2.08, "refractive_index_at_589_nm_by_polarisation": {"along c": 1.24, "along a": 2.47, "along b": 2.52}, "birefringence_at_long_wavelengths": 0.492, "birefringence_at_589_nm": 1.272, "abbe_number": null, "onset_of_direct_absorption_at_1_per_μm_eV": 1.5, "onset_above_band_gap_eV": 0.14, "onset_of_direct_absorption_at_10_per_μm_eV": 1.58, "direct_absorption_at_589_nm_per_μm": 7.2, "efficiency_of_an_ideal_solar_cell_0.5_μm_thick_by_direct_absorption_percent": 27.8}, "ground_state": {"method": "r²SCAN+U+rVV10", "program": "dft", "energy_above_hull_meV_per_atom": 0, "magnetic_order": "antiferromagnetic"}, "notes_on_the_results": {"notes": ["Every transition is moved up by 0.34 eV, which makes the least direct gap 1.41 eV, as in HSE06. The band gap in HSE06 is 1.36 eV, and without phonons nothing is absorbed between the two.", "The transition across r²SCAN+U+rVV10's least direct gap is weak: its Kane energy 2|p|²/m is 0.04 eV, as a mean over polarisations. The first transition at that point whose mean Kane energy is 1 eV or more lies 1.52 eV higher.", "Some polarisation reaches 1 per μm at 1.48 eV, and at 1.92 eV all of them do, a spread of 0.43 eV. The first polarisation lies at 10° from c and the last along a, 82° apart.", "Up to 8 eV, the mean ε₂, smoothed by 0.1 eV, has peaks of 5.5 at 1.7 eV, 5.2 at 3.3 eV and 4.5 at 5.9 eV.", "Light of 589 nm lies above the direct gap, so the index there is the real part of a complex one, which we haven't tested and which can change fast with the wavelength. The mean index rises by 0.3147 from 656 to 486 nm, for an Abbe number of 3.4, which doesn't count, since the crystal absorbs at or near those wavelengths.", "The mean indices, the absorption, its onsets and the efficiency are from n and k averaged over the three principal polarisations, whose permittivities are the eigenvalues of the complex tensor. The electronic permittivity is the mean of those eigenvalues in the static limit, and so needn't be the mean index squared. At 589 nm the three polarisations have indices of 1.24, 2.47 and 2.52, and coefficients 4πk/λ of 19, 1.7 and 1.3 per μm. The onsets that are given for single polarisations are for linear ones, which needn't be these. Where the polarisations differ much, a real film or powder can be far from their mean, depending on its grains' size and orientation.", "Sunlight (AM1.5G) offers 34.3 mA/cm² above the band gap of 1.36 eV, of which a film 500 nm thick on a mirror, with no reflection at its front, absorbs 28.5. With only the radiative loss of a perfect absorber with that gap, a film's efficiency would be 27.8%.", "The remaining notes are on the crystal's structure and ground state.", "The crystal's structure is within 0.1 Å of space group P-31m.", "The crystal's relaxation began in space group P-31m with 8 atoms in the primitive cell, and didn't keep that symmetry."]}, "run_times": {"this_property": ["HSE06 single point with band energies, 2 runs (16 atoms, 18 k-points, bands at 5 k-points, spin-polarised): 1.9 to 2.4 min each on 32 vCPUs (Intel Xeon).", "PBEsol+U single point, 2 runs (16 atoms, 4 k-points, spin-polarised): 15 to 17 s each on 4 vCPUs (Intel Xeon).", "PBEsol+U search for the lowest filling of the orbitals (16 atoms, 4 k-points, spin-polarised, light settings): 2.4 min on 4 vCPUs (Intel Xeon).", "r²SCAN+U+rVV10 single point with independent-particle optics (16 atoms, 60 k-points, 30-point k-mesh for the optics, 249 bands, k·p interpolation between the k-points, spin-polarised): 4.5 min on 16 vCPUs (Intel Xeon).", "r²SCAN+U+rVV10 single point with independent-particle optics (16 atoms, 60 k-points, 1 k-point for the optics, 48 empty bands, spin-polarised): 2.0 min on 16 vCPUs (Intel Xeon).", "Together these used 4.2 vCPU-hours."]}}